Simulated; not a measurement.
{"formula": "SrCu2Sn2", "space_group": "P4/nmm", "property": "relaxed structure and formation energy", "method": {"name": "r²SCAN", "program": "dft", "known_error": "On alloys and other crystals with few anions or none in our tests, it missed measured formation enthalpies by 0.05 eV per atom and volumes by 1.5% on average. Its competing phases and elements may have used any of our builds. Put on one zero, their energies agreed within 0.13 meV per atom in nine of ten, but about one magnetic run in fifty ended in another state."}, "notes": ["A learned potential took the relaxation's first steps, and DFT finished it. No distortion of lower symmetry was looked for, except any that an order of spins or orbitals brings, so the crystal may be unstable against one.", "The values with spin–orbit coupling rest on a further run, with no atom moved. All the others leave it out.", "The hull is built from a list of measured and predicted phases of these elements, in the same method. Most of those were relaxed by a learned potential and then loosely by DFT, which in a few left the potential's cell as it was.", "In our tests the cohesive energies of 22 transition metals missed by 0.4 eV per atom on average, and a compound carries its elements' errors in proportion.", "The states at the Fermi level are averaged over about 0.1 eV.", "A label such as Cu1 counts that element's sites, in the structure's order.", "The formation energy is relative to fcc Sr (ferromagnetic in r²SCAN, unlike the real metal; the moments lower that metal by about 8 meV per Sr atom), fcc Cu and grey Sn.", "r²SCAN puts grey tin, the reference for Sn, about 0.1 eV per atom too far below white tin, the metal (against the real difference in Mehl et al., arXiv:2010.07168). So a metal's formation energy can be about 0.1 eV too high for each Sn atom, as our fit to measured intermetallics also finds, with a wide scatter. That changes its energy above the hull only where elemental Sn is a competing phase."], "structure": {"origin_choice": 2, "cell": {"a": 4.527, "c": 10.778}, "sites": [["Sr", "2c", 0.25, 0.25, 0.2404], ["Cu", "2a", 0.75, 0.25, 0], ["Cu", "2c", 0.25, 0.25, 0.6349], ["Sn", "2b", 0.75, 0.25, 0.5], ["Sn", "2c", 0.25, 0.25, 0.877]], "relaxed_in": "r²SCAN", "before_relaxation": {"source": "a calculated one from the Open Quantum Materials Database", "space_group": "P4/nmm", "origin_choice": 2, "cell": {"a": 4.551, "c": 10.877}, "sites": [["Sr", "2c", 0.25, 0.25, 0.2402], ["Cu", "2a", 0.75, 0.25, 0], ["Cu", "2c", 0.25, 0.25, 0.636], ["Sn", "2b", 0.75, 0.25, 0.5], ["Sn", "2c", 0.25, 0.25, 0.8756]]}}, "values": {"formation_energy_eV_per_atom": -0.353, "energy_above_hull_meV_per_atom": 22, "cohesive_energy_eV_per_atom": 3.57, "band_gap_eV": 0.0, "states_at_fermi_level_per_eV_per_atom": 0.39, "unenhanced_sommerfeld_coefficient_mJ_per_K2_per_mol_of_atoms": 0.92, "density_g_per_cm3": 6.8, "volume_Å3_per_atom": 22.09, "magnetic_order": "none", "formation_energy_with_spin_orbit_eV_per_atom": -0.352, "band_gap_with_spin_orbit_eV": 0.0, "states_at_fermi_level_with_spin_orbit_per_eV_per_atom": 0.39, "dimensions_of_bonding": 3, "is_polar": false, "nearest_neighbours_Å": {"Cu–Sn": 2.61, "Sr–Cu": 3.44}, "neighbours": {"Sr": "8 Cu (4 at 3.44 and 4 at 3.47 Å) and 8 Sn (4 at 3.44 and 4 at 3.60 Å) [1 more Sn at 3.92 Å]", "Cu1": "4 Sn at 2.62 Å, 4 Cu at 3.20 Å and 4 Sr at 3.44 Å", "Cu2": "5 Sn (1 at 2.61 and 4 at 2.69 Å) and 4 Sr at 3.47 Å", "Sn1": "4 Cu at 2.69 Å, 4 Sn at 3.20 Å and 4 Sr at 3.60 Å [distorted cuboctahedron]", "Sn2": "5 Cu (1 at 2.61 and 4 at 2.62 Å) and 4 Sr at 3.44 Å [1 more Sr at 3.92 Å]"}, "lowest_mixture_of_other_formulas": [{"formula": "SrCuSn2", "space_group": "Cmcm", "share_of_atoms": 0.8, "formation_energy_eV_per_atom": -0.466, "structure_is_from": "the Materials Project"}, {"formula": "Cu", "share_of_atoms": 0.2}], "energy_above_that_mixture_meV_per_atom": 20}, "notes_on_the_results": {"notes": ["The crystal lies 22 meV per atom above another structure of this formula, one from the Materials Project in space group C2/m. That structure has a formation energy of −0.374 eV per atom and 22.4 Å³ per atom, and is listed with 5 atoms in its primitive cell. On its own mesh of k-points, that structure's gap is zero in r²SCAN. The Materials Project or the COD lists a sample in that space group.", "The relaxed crystal is itself among the listed phases, one built by analogy with a form of SrAu₂Sn₂.", "No lower state came from starting with parallel spins."]}, "run_times": {"relaxation_and_ground_state": ["The learned potential PET-MAD, first guess at the structure, which DFT may not use (10 atoms): 8 s on 4 vCPUs (AMD EPYC).", "r²SCAN single point, 5 runs (10 atoms): from 14 s (144 k-points, light settings) to 29 s (384 k-points) on 4 vCPUs (Intel Xeon), summing to 1.9 min.", "r²SCAN relaxation (10 atoms, 192 k-points, 5 steps): 10 s on 16 vCPUs (Intel Xeon).", "r²SCAN single point with band energies (10 atoms, 196 k-points, bands at 121 k-points): 19 s on 16 vCPUs (Intel Xeon).", "r²SCAN single point with density of states (10 atoms, 147 k-points, 1,176-point k-mesh for the density of states): 10 s on 16 vCPUs (Intel Xeon).", "r²SCAN+SOC single point with density of states (10 atoms, 147 k-points, 1,176-point k-mesh for the density of states): 41 s on 16 vCPUs (Intel Xeon).", "Together these used 29 vCPU-minutes."]}}